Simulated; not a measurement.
{"step": "Ru(CO)* → Ru* + CO*", "face": "Ru(0001)", "about": "Part of a network of reactions for the thermal atomic layer deposition of Ru on itself. The slab was cut from the crystal at rev-vdW-DF2's lattice (a = 2.711, c = 4.276 Å), and is 6.4 Å thick, with its lowest 50% of atoms held. In rev-vdW-DF2's tests of this slab with Cl, CO and an adatom, a finer k-mesh than the energies' moved an energy of adsorption by up to 0.01 eV (0.5%), a wider cell (where the site was the same) by 0.01 eV (0.6%), and more held layers by 0.07 eV (3.3%), where the percentages are of those energies' mean size.", "method": "Plane-wave PAW DFT in our DFT code. rev-vdW-DF2 made the structures and vibrations, from starts that learned potentials proposed, and r²SCAN+rVV10, optB88-vdW and RPBE are single points on those structures. optB88-vdW is close kin to rev-vdW-DF2, so their agreement shows little, and RPBE has no dispersion, so it binds large fragments too weakly. A star marks what is adsorbed. Each fragment is alone in its cell on a clean face, where a film that grows is crowded and rough. Energies are electronic, with no zero-point energy unless they say so. The slab is Ru64, with its lowest 32 atoms held, in a cell of 1.02 nm² by 22.5 Å, with a dipole correction. Its k-mesh is 2×2 shifted for structures and 3×3 shifted for energies, which are extrapolated from a Gaussian smearing of 0.2 eV. Each energy had a search for lower electronic states. rev-vdW-DF2's also tested for a magnet, and the other methods have spin only where it found one. Wavenumbers are with the slab held still, so by the reduced mass the stretch of a bond to one of its atoms is too low, by up to about half where that atom is much the lighter. Reactants and products are each at their lowest found, and apart, from runs that aren't among those timed here. Atoms count as bonded within 1.22 times the sum of their covalent radii plus 0.1 Å, and hollows of different stacking aren't told apart.", "search": "The learned potential PET-MAD began 18 scans and 40 guesses with the bonds half made, and refined the lowest, which it also tried at 24 other places. Another learned potential climbed from 32 copies of the lowest tops. DFT tried 2 of the lowest paths, and a lower one may exist. Moves between sites and conformers are taken to be faster than the step. One calculator jumped between all these structures, which is the likely cause of any warning on its trajectory's energy.", "known_errors": ["Against 15 barriers of small molecules on Ru, Rh, Ir and NiAl, derived from measurements (three are those of functionals that match molecular beams, one of them RPBE), the mean absolute error was 0.41 eV (46% of the mean size) in rev-vdW-DF2, 0.50 (55%) in r²SCAN+rVV10, 0.35 (39%) in optB88-vdW and 0.16 (18%) in RPBE. On average rev-vdW-DF2 put the 7 from the gas 0.56 eV (77%) too low, the 5 splittings on the surface 0.29 eV (31%) too low and the 3 recombinations 0.28 eV (22%) too high. In rev-vdW-DF2, 29 differences between them of over 0.2 eV (0.87 on average) were 58% off, and 86% had the right sign. So rev-vdW-DF2 missed our pass mark (0.2 eV and 25%, with differences under 50% off and 85% right in sign). RPBE met it. Trends between faces are barely tested. No measured case had a halogen, a precursor or a large ligand, or was on Mo or a silicide.", "In all 26 whole reactions that were checked against tabulated enthalpies (of metal halides, carbonyls and RuO₄), all four methods put the way from the gaseous precursor to the film too far uphill, by a mean 1.6 to 1.9 eV a molecule (47% to 57% of the mean size). Their spread doesn't show this error, and how it's shared among the steps is unknown.", "A random 162 steps were searched again on PET-MAD alone, about three times as hard and from another seed. In rev-vdW-DF2 its top was over 0.1 eV lower (about 14% of a typical barrier) in 24, and that much higher in 11. Only 10 of the lower ones were converged saddles that lead to the products, and those were at most 0.5 eV lower.", "As a test of the program alone, VASP made r²SCAN+rVV10 single points on the same structures for 1099 steps of smaller fragments without spin. Its barriers differed from our DFT code's by a mean 0.004 eV (0.6% of their mean size), and by at most 0.03."], "outcome": "The top is a saddle that was converged on DFT's forces, with a negative curvature along its mode. DFT relaxations from its two sides gave the structures before and after it. Those could stop at 0.05 eV/Å, so either may be a shelf and no true minimum.", "top_above_the_reactants_eV": {"rev-vdW-DF2": 0.27, "r²SCAN+rVV10": 0.27, "optB88-vdW": 0.26, "RPBE": 0.31, "range": "0.05 eV, 18% of their mean size (0.01 eV without RPBE)"}, "reaction_energy_eV": {"rev-vdW-DF2": -0.19, "r²SCAN+rVV10": -0.21, "optB88-vdW": -0.22, "RPBE": -0.22, "range": "0.03 eV, 14% of their mean size (0.03 eV without RPBE)", "signs": "agree"}, "rates": {"about": "By transition-state theory, at kT/h over the highest in free energy of the top and the two sides, with no tunnelling, diffusion or count of equivalent paths. Where two fragments meet, a constant is per site, and is to be multiplied by both coverages. The adsorbate's atoms vibrate harmonically on a rigid slab, with imaginary modes and those under 50 cm⁻¹ raised to that, which understates the entropy of what is loosely bound.", "°C": [200, 300, 400], "forward": {"rev-vdW-DF2_zero_point_change_to_the_top_eV": -0.01, "rev-vdW-DF2_prefactor_over_the_top_at_300_°C_per_s": "5.6e+12", "log10_rate_constant_per_s": {"rev-vdW-DF2": [10.0, 10.5, 10.9], "r²SCAN+rVV10": [9.9, 10.5, 10.8], "optB88-vdW": [10.1, 10.5, 10.9], "RPBE": [9.6, 10.2, 10.6], "range": [0.5, 0.3, 0.3], "range_without_RPBE": [0.2, 0.0, 0.1]}}, "backward": {"rev-vdW-DF2_zero_point_change_to_the_top_eV": -0.02, "rev-vdW-DF2_prefactor_over_the_top_at_300_°C_per_s": "2.3e+12", "log10_rate_constant_per_s": {"rev-vdW-DF2": [7.7, 8.5, 9.1], "r²SCAN+rVV10": [7.4, 8.3, 8.9], "optB88-vdW": [7.4, 8.3, 8.9], "RPBE": [7.0, 8.0, 8.6], "range": [0.7, 0.5, 0.5], "range_without_RPBE": [0.3, 0.2, 0.2]}}}, "in_rev-vdW-DF2": {"apart": {"Ru(CO)*": "Ru to 3 Ru; C to 1 Ru", "Ru*": "Ru to 3 Ru", "CO*": "C to 1 Ru"}, "along_the_path": {"before": {"eV_against_the_top_on_the_structures_mesh": -0.28, "parting_Ru1–C2_Å": 2.03, "bonded": "Ru to 3 Ru; C to 1 Ru"}, "top": {"eV_against_the_top_on_the_structures_mesh": 0.0, "parting_Ru1–C2_Å": 2.84, "bonded": "Ru to 3 Ru; C to 1 Ru"}, "after": {"eV_against_the_top_on_the_structures_mesh": -0.35, "parting_Ru1–C2_Å": 4.74, "bonded": "Ru to 3 Ru; C to 3 Ru"}}, "at_the_top": {"bonds_to_the_slab_Å": {"Ru1–Ru(s)": [2.34, 2.34, 2.53], "C2–Ru(s)": [1.9]}, "own_bonds_Å": {"C2–O3": 1.17}, "bader_charge_e": -0.32, "bader_charges_e": {"Ru1": 0.03, "C2": 0.76, "O3": -1.1}, "work_function_eV": {"clean": 5.3, "with_it": 5.05}, "d_band_centre_of_the_bonded_atoms_when_clean_eV": -1.46, "largest_move_of_a_slab_atom_Å": 0.2, "wavenumbers_cm-1": "74i 41 108 113 209 247 358 420 1868", "structure_Å": "Ru1 0.00 0.00 1.78; C2 0.02 2.84 1.85; O3 0.04 3.25 2.95; Ru(s) -1.47 -0.58 0.06; Ru(s) 1.47 -0.57 0.06; Ru(s) 0.01 1.95 0.17"}}, "run_times": ["a search for a fragment's poses with the learned potential PET-MAD (67 atoms): 202 s on 16 vCPUs (AMD EPYC).", "a search for a step's saddles with the learned potential PET-MAD (67 atoms): 592 s on 16 vCPUs (AMD EPYC).", "rev-vdW-DF2 search for a saddle and its ends in our DFT code, with the learned potential PET-MAD choosing the steps, 2 runs (67 atoms): 465 to 467 s each on 16 vCPUs (AMD EPYC).", "rev-vdW-DF2 relaxation of a slab in our DFT code (64 atoms): 29 s on 16 vCPUs (AMD EPYC).", "rev-vdW-DF2 single point on a slab in our DFT code, with a search for lower electronic states, 3 runs (64 to 67 atoms): 16 to 310 s each on 16 vCPUs (AMD EPYC).", "r²SCAN+rVV10 single point on a slab in our DFT code, with a search for lower electronic states, 2 runs (64 to 67 atoms): 122 to 130 s each on 16 vCPUs (AMD EPYC).", "optB88-vdW single point on a slab in our DFT code, with a search for lower electronic states, 2 runs (64 to 67 atoms): 32 to 43 s each on 16 vCPUs (AMD EPYC).", "RPBE single point on a slab in our DFT code, with a search for lower electronic states, 2 runs (64 to 67 atoms): 24 to 35 s each on 16 vCPUs (AMD EPYC).", "searches for saddles and their ends with a learned potential, and not DFT (67 atoms): 21 s on one shared H100.", "rev-vdW-DF2 force constants of an adsorbate by finite differences in our DFT code (67 atoms): 236 s on 16 vCPUs (AMD EPYC)."]}